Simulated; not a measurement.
{"material": "Mo on O-terminated diamond(110)", "family": "contacts to diamond", "design": {"semiconductor": "diamond", "face": "(110)", "contact": "Mo", "termination": "O"}, "name": "Mo on O-terminated diamond(110)", "semiconductor": "diamond", "semiconductor_face": "(110)", "contact": "Mo", "contact_structure": "bcc", "contact_space_group": "Im-3m", "spin": "none, so any magnetic order is left out", "terminating_element": "O", "segregated_element": null, "method": "Periodic cells of alternating semiconductor and contact, each with two interfaces and its own orientation of the contact, which takes the strain. The learned potential PET-MAD chose each cell's endings and arrangement. Our DFT code then relaxed all but the semiconductor's middle in r²SCAN (PAW, 480 eV). A barrier joins r²SCAN's Fermi level to the bulk's HSE06 band edges through the electrostatic potential in that middle, with spin–orbit coupling in the valence edge. It and the interface energy are means of the cell's two interfaces. The interface energy is against the bulk semiconductor and the strained contact, whose strain energy is the learned potential's, at the chemical potentials given, which are in the middle of any range that is left free, and against the pure element for any added atoms. That with no reservoir has each cell at the potentials that favour it least, of those that the two crystals allow. A relaxation has settled once its forces are under 0.12 eV/Å and the next step promises under 0.03 eV, or once they are under 0.35 eV/Å and two steps have gained under 0.03 eV.", "check_against_measurements": {"summary": "This method failed its comparison with measurements on such contacts. Against published hole barriers of 38 contacts on bare or terminated diamond, it was 0.62 eV off (root mean square), and 0.31 eV too high on average. The difference between two contacts or terminations was 0.66 eV off, which ties with the 0.67 eV of predicting none. Compounds and interface energies are unchecked. That comparison came before terminated faces were made to keep their order, and a rerun of most of those cases was no better. The calculated gap is 5.30 eV, against a measured 5.47 (as quoted by Baumann and Nemanich, Journal of Applied Physics 83, 2072, 1998). So these values are this method's, and aren't known to be a real contact's.", "properties": {}}, "notes": ["with one cell, the barrier is that of the arrangement found, and another search could give a different one", "the interface energy includes the added atoms' binding, against their own gas or crystal, so it can be negative", "every interface is clean and at 0 K; the search lets the outer 3 to 4 Å of each crystal mix, which for a reactive metal can take up most or all of the contact, as that may be only 11 Å thick", "the search is short and can miss the lowest arrangement, and the barriers have no image lowering or band bending", "the k-mesh is shifted to leave out the zone's centre, so states at a band's very edge aren't sampled; a negative barrier means that the Fermi level lies in the band, and its size is rough", "VASP supplied the band edges' small steps from the k-mesh to the true extrema, and the spin–orbit shift", "each face has one terminating atom for each of its outer atoms, and the search favoured arrangements that keep that layer on it under the contact"], "electron_barrier_eV": 3.25, "hole_barrier_eV": 2.05, "hse06_band_gap_eV": 5.3, "interface_energy_J_per_m2": -0.9, "interface_energy_with_no_reservoir_J_per_m2": -0.9, "values_are": "means over the cells", "cells_without_a_result": 0, "barrier_standard_error_eV": 0.52, "barrier_standard_error_is": "from the 0.52 eV by which such a contact's cells usually scatter", "chemical_potentials_against_the_elements_eV": {"C": 0.0, "Mo": 0.0}, "cells": [{"contact_face": "(110)", "contact_strains_percent": [-2.1, -2.1], "area_angstrom2": 26.9, "formula": "C96Mo24O12", "electron_barrier_eV": 3.25, "hole_barrier_eV": 2.05, "interface_energy_J_per_m2": -0.9, "k_mesh": [6, 4, 1], "largest_force_eV_per_angstrom": 0.346, "relaxation_settled": true, "thickest_mixed_layer_angstrom": 0.0, "contact_atoms": 24, "contact_atoms_over_3.6_angstrom_from_the_semiconductors": 16, "structure_from_the_learned_potential": {"lattice_angstrom": [[2.518, 3.561, 0.0], [-5.035, 3.561, 0.0], [-0.018, 1.783, 35.894]], "species": ["Mo", "Mo", "Mo", "Mo", "Mo", "Mo", "Mo", "Mo", "O", "O", "O", "O", "O", "O", "C", "C", "C", "C", "C", "C", "C", "C", "C", "C", "C", "C", "C", "C", "C", "C", "C", "C", "C", "C", "C", "C", "C", "C", "C", "C", "C", "C", "C", "C", "C", "C", "C", "C", "C", "C", "C", "C", "C", "C", "C", "C", "C", "C", "C", "C", "C", "C", "C", "C", "C", "C", "C", "C", "C", "C", "C", "C", "C", "C", "C", "C", "C", "C", "C", "C", "C", "C", "C", "C", "C", "C", "C", "C", "C", "C", "C", "C", "C", "C", "C", "C", "C", "C", "C", "C", "C", "C", "C", "C", "C", "C", "C", "C", "C", "C", "O", "O", "O", "O", "O", "O", "Mo", "Mo", "Mo", "Mo", "Mo", "Mo", "Mo", "Mo", "Mo", "Mo", "Mo", "Mo", "Mo", "Mo", "Mo", "Mo"], "cartesian_positions_angstrom": [[1.27, 3.796, -14.564], [-1.289, 2.926, -14.555], [-1.245, 5.586, -14.51], [-3.803, 4.703, -14.511], [0.088, 4.597, -12.263], [-0.127, 2.116, -12.259], [-2.522, 3.879, -12.23], [-2.516, 6.42, -12.224], [-3.681, 5.185, -10.988], [-1.329, 5.184, -10.957], [-1.282, 1.524, -10.774], [-0.074, 3.344, -10.593], [-4.975, 3.523, -10.384], [-2.526, 3.423, -10.381], [1.278, 1.853, -9.472], [-1.278, 5.384, -9.44], [-1.26, 1.832, -9.416], [0.004, 2.684, -9.41], [-2.507, 6.25, -9.35], [-2.53, 2.65, -9.33], [-1.27, 4.413, -8.218], [-3.77, 4.433, -8.213], [1.264, 4.432, -8.196], [0.005, 3.569, -8.18], [-5.03, 3.567, -8.138], [-2.527, 3.553, -8.134], [-1.26, 5.338, -6.934], [-3.773, 5.347, -6.939], [0.001, 2.667, -6.93], [-1.258, 1.783, -6.931], [-2.514, 6.232, -6.908], [-2.52, 2.664, -6.903], [0.002, 3.56, -5.671], [1.261, 4.45, -5.668], [-1.258, 4.445, -5.67], [-3.776, 4.449, -5.669], [-2.519, 3.559, -5.656], [-5.032, 3.56, -5.658], [0.002, 2.671, -4.408], [-1.257, 1.782, -4.405], [-2.515, 2.672, -4.401], [1.261, 1.784, -4.409], [-2.514, 6.23, -4.404], [-1.254, 5.342, -4.407], [-2.518, 3.561, -3.147], [-1.259, 4.451, -3.147], [-2.518, 7.121, -3.147], [-3.777, 4.451, -3.147], [0.0, 3.561, -3.147], [-1.259, 0.89, -3.147], [-1.259, 5.341, -1.888], [-2.518, 2.67, -1.888], [-3.777, 5.341, -1.888], [-2.518, 6.231, -1.888], [-1.259, 1.78, -1.888], [0.0, 2.67, -1.888], [-2.518, 3.561, -0.629], [-1.259, 4.451, -0.629], [-2.518, 7.121, -0.629], [-3.777, 4.451, -0.629], [0.0, 3.561, -0.629], [1.259, 4.451, -0.629], [-1.259, 5.341, 0.629], [-2.518, 2.67, 0.629], [-3.777, 5.341, 0.629], [-2.518, 6.231, 0.629], [-1.259, 1.78, 0.629], [0.0, 2.67, 0.629], [-2.518, 3.561, 1.888], [-1.259, 4.451, 1.888], [-2.518, 7.121, 1.888], [-3.777, 4.451, 1.888], [0.0, 3.561, 1.888], [1.259, 4.451, 1.888], [-1.259, 5.341, 3.147], [-2.518, 2.67, 3.147], [-3.777, 5.341, 3.147], [-2.518, 6.231, 3.147], [-1.259, 1.78, 3.147], [0.0, 2.67, 3.147], [1.259, 4.45, 4.4], [-1.259, 4.451, 4.4], [-3.776, 4.45, 4.408], [-2.517, 3.563, 4.408], [2.518, 3.561, 4.408], [0.0, 3.562, 4.406], [-1.258, 5.341, 5.655], [-1.262, 1.775, 5.656], [-3.776, 5.34, 5.67], [-2.518, 6.231, 5.671], [-2.518, 2.67, 5.669], [-0.002, 2.664, 5.67], [1.25, 4.45, 6.907], [-1.257, 4.46, 6.911], [-3.778, 4.453, 6.932], [-2.52, 7.126, 6.932], [-0.007, 3.56, 6.932], [-2.517, 3.571, 6.937], [-1.257, 5.354, 8.141], [-1.27, 1.779, 8.14], [1.259, 1.795, 8.187], [-2.515, 6.22, 8.205], [-2.516, 2.659, 8.212], [-0.012, 2.644, 8.221], [1.239, 4.439, 9.338], [-1.25, 4.476, 9.353], [-3.774, 4.468, 9.411], [-0.007, 0.064, 9.422], [-0.022, 3.606, 9.443], [-2.501, 3.638, 9.471], [-1.275, 1.654, 10.389], [-1.201, 5.309, 10.393], [-3.85, 5.128, 10.594], [-2.547, 6.872, 10.781], [-0.077, 3.407, 10.96], [-2.425, 3.409, 10.985], [-1.262, 4.645, 12.229], [-1.27, 2.104, 12.234], [-3.906, 3.904, 12.261], [1.341, 2.826, 12.268], [-2.552, 2.926, 14.524], [0.005, 3.809, 14.522], [-0.039, 1.149, 14.565], [-2.515, 5.579, 14.575], [-3.796, 3.812, 16.812], [1.24, 2.917, 16.812], [-1.28, 2.034, 16.804], [-1.276, 4.696, 16.804], [-0.021, 1.136, 19.099], [-0.023, 3.812, 19.091], [-2.54, 2.917, 19.091], [-2.542, 5.595, 19.099]]}, "structure_relaxed_in_r2scan": {"lattice_angstrom": [[2.518, 3.561, 0.0], [-5.035, 3.561, 0.0], [-0.006, 1.771, 35.946]], "species": ["Mo", "Mo", "Mo", "Mo", "Mo", "Mo", "Mo", "Mo", "O", "O", "O", "O", "O", "O", "C", "C", "C", "C", "C", "C", "C", "C", "C", "C", "C", "C", "C", "C", "C", "C", "C", "C", "C", "C", "C", "C", "C", "C", "C", "C", "C", "C", "C", "C", "C", "C", "C", "C", "C", "C", "C", "C", "C", "C", "C", "C", "C", "C", "C", "C", "C", "C", "C", "C", "C", "C", "C", "C", "C", "C", "C", "C", "C", "C", "C", "C", "C", "C", "C", "C", "C", "C", "C", "C", "C", "C", "C", "C", "C", "C", "C", "C", "C", "C", "C", "C", "C", "C", "C", "C", "C", "C", "C", "C", "C", "C", "C", "C", "C", "C", "O", "O", "O", "O", "O", "O", "Mo", "Mo", "Mo", "Mo", "Mo", "Mo", "Mo", "Mo", "Mo", "Mo", "Mo", "Mo", "Mo", "Mo", "Mo", "Mo"], "cartesian_positions_angstrom": [[1.284, 3.82, -14.594], [-1.281, 2.952, -14.587], [-1.245, 5.613, -14.56], [-3.792, 4.731, -14.547], [0.07, 4.67, -12.306], [-0.114, 2.176, -12.267], [-2.501, 3.888, -12.246], [-2.513, 6.455, -12.235], [-3.671, 5.202, -11.016], [-1.329, 5.194, -10.975], [-1.282, 1.539, -10.795], [-0.049, 3.373, -10.576], [-4.978, 3.535, -10.387], [-2.527, 3.459, -10.369], [1.28, 1.848, -9.47], [-1.273, 5.385, -9.446], [-1.262, 1.832, -9.435], [0.009, 2.684, -9.419], [-2.504, 6.252, -9.363], [-2.532, 2.655, -9.342], [-1.264, 4.418, -8.223], [-3.768, 4.434, -8.219], [1.266, 4.435, -8.21], [0.01, 3.566, -8.186], [-5.031, 3.564, -8.146], [-2.523, 3.549, -8.138], [-1.256, 5.342, -6.934], [-3.774, 5.345, -6.942], [0.003, 2.672, -6.932], [-1.255, 1.782, -6.939], [-2.514, 6.234, -6.913], [-2.515, 2.67, -6.905], [0.001, 3.56, -5.671], [1.262, 4.452, -5.674], [-1.257, 4.449, -5.671], [-3.773, 4.45, -5.67], [-2.514, 3.558, -5.656], [-5.031, 3.56, -5.66], [0.002, 2.672, -4.409], [-1.257, 1.782, -4.408], [-2.516, 2.672, -4.403], [1.26, 1.783, -4.41], [-2.514, 6.232, -4.405], [-1.255, 5.341, -4.407], [-2.518, 3.561, -3.147], [-1.259, 4.451, -3.147], [-2.518, 7.121, -3.147], [-3.777, 4.451, -3.147], [0.0, 3.561, -3.147], [-1.259, 0.89, -3.147], [-1.259, 5.341, -1.888], [-2.518, 2.67, -1.888], [-3.777, 5.341, -1.888], [-2.518, 6.231, -1.888], [-1.259, 1.78, -1.888], [0.0, 2.67, -1.888], [-2.518, 3.561, -0.629], [-1.259, 4.451, -0.629], [-2.518, 7.121, -0.629], [-3.777, 4.451, -0.629], [0.0, 3.561, -0.629], [1.259, 4.451, -0.629], [-1.259, 5.341, 0.629], [-2.518, 2.67, 0.629], [-3.777, 5.341, 0.629], [-2.518, 6.231, 0.629], [-1.259, 1.78, 0.629], [0.0, 2.67, 0.629], [-2.518, 3.561, 1.888], [-1.259, 4.451, 1.888], [-2.518, 7.121, 1.888], [-3.777, 4.451, 1.888], [0.0, 3.561, 1.888], [1.259, 4.451, 1.888], [-1.259, 5.341, 3.147], [-2.518, 2.67, 3.147], [-3.777, 5.341, 3.147], [-2.518, 6.231, 3.147], [-1.259, 1.78, 3.147], [0.0, 2.67, 3.147], [1.261, 4.448, 4.401], [-1.257, 4.449, 4.399], [-3.776, 4.45, 4.407], [-2.518, 3.564, 4.407], [2.521, 3.558, 4.411], [0.002, 3.56, 4.407], [-1.256, 5.336, 5.655], [-1.26, 1.773, 5.655], [-3.775, 5.334, 5.67], [-2.518, 6.226, 5.673], [-2.516, 2.668, 5.664], [0.001, 2.661, 5.67], [1.258, 4.446, 6.903], [-1.256, 4.453, 6.912], [-3.777, 4.449, 6.932], [-2.517, 7.119, 6.937], [-0.001, 3.556, 6.933], [-2.516, 3.563, 6.938], [-1.26, 5.344, 8.142], [-1.269, 1.765, 8.135], [1.265, 1.783, 8.185], [-2.515, 6.212, 8.209], [-2.514, 2.652, 8.213], [-0.009, 2.634, 8.222], [1.24, 4.43, 9.338], [-1.248, 4.468, 9.356], [-3.768, 4.462, 9.415], [-0.003, 0.053, 9.432], [-0.019, 3.602, 9.441], [-2.5, 3.625, 9.463], [-1.274, 1.677, 10.363], [-1.2, 5.311, 10.384], [-3.826, 5.152, 10.573], [-2.54, 6.873, 10.79], [-0.068, 3.414, 10.971], [-2.413, 3.418, 11.009], [-1.255, 4.671, 12.231], [-1.243, 2.104, 12.241], [-3.891, 3.952, 12.262], [1.328, 2.885, 12.301], [-2.536, 2.944, 14.541], [0.01, 3.827, 14.554], [-0.025, 1.166, 14.582], [-2.496, 5.594, 14.588], [-3.774, 3.824, 16.841], [1.253, 2.935, 16.841], [-1.254, 2.042, 16.832], [-1.266, 4.718, 16.827], [-0.008, 1.156, 19.113], [0.002, 3.823, 19.099], [-2.524, 2.934, 19.099], [-2.513, 5.602, 19.108]]}}], "run_times": ["structure search with the learned potential PET-MAD, 2 runs (132 to 158 atoms): 900 to 1,168 s each on 16 vCPUs (AMD EPYC).", "r²SCAN relaxation in our DFT code (132 atoms): 124 s on 16 vCPUs (AMD EPYC).", "r²SCAN single point in our DFT code (132 atoms): 220 s on 16 vCPUs (AMD EPYC)."]}